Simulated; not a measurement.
{"formula": "Cu(BF4)2", "space_group": "C2/m", "property": "relaxed structure and formation energy", "method": {"name": "r²SCAN+rVV10", "program": "dft", "known_error": "On crystals of molecules or chains in our tests, it missed measured formation enthalpies by 0.07 eV per atom and volumes by 3% on average; but in 131 F-rich crystals, r²SCAN+rVV10, mostly without a U, made every volume smaller than the measured one, by 6% on average. Its competing phases and elements may have used any of our builds. Put on one zero, their energies agreed within 0.13 meV per atom in nine of ten, but about one magnetic run in fifty ended in another state."}, "notes": ["The hull is built from a list of measured and predicted phases of these elements, in the same method. Most of those were relaxed by a learned potential and then loosely by DFT, which in a few left the potential's cell as it was.", "In our tests the cohesive energies of 22 transition metals missed by 0.4 eV per atom on average, and a compound carries its elements' errors in proportion.", "A label such as F1 counts that element's sites, in the structure's order.", "The formation energy is relative to fcc Cu, α-rhombohedral B and F₂ molecules.", "Our list of phases has no other structure of this formula, so none was compared.", "Without a U, the gap in r²SCAN+rVV10 of a compound with moments on an open d shell can be several times too narrow.", "r²SCAN+rVV10 can choose the wrong magnetic order, or give one to a crystal that really has none."], "caution": "Some of these results are doubtful; see the notes after them.", "structure": {"cell": {"a": 9.03, "b": 5.743, "c": 4.866, "beta": 96.7}, "sites": [["Cu", "2a", 0, 0, 0], ["B", "4i", 0.2006, 0, 0.6739], ["F", "4i", 0.1612, 0, 0.3915], ["F", "4i", 0.3481, 0, 0.7485], ["F", "8j", 0.1262, 0.1934, 0.7966]], "relaxed_in": "r²SCAN+rVV10", "before_relaxation": {"source": "a calculated one from the Alexandria database", "space_group": "C2/m", "cell": {"a": 8.568, "b": 7.305, "c": 4.841, "beta": 93.45}, "sites": [["Cu", "2a", 0, 0, 0], ["B", "4i", 0.222, 0, 0.6614], ["F", "4i", 0.1871, 0, 0.378], ["F", "4i", 0.3751, 0, 0.7408], ["F", "8j", 0.1373, 0.1544, 0.7883]]}}, "values": {"formation_energy_eV_per_atom": -2.678, "energy_above_hull_meV_per_atom": 42, "cohesive_energy_eV_per_atom": 4.84, "band_gap_eV": 1.43, "gap_is_direct": true, "least_direct_gap_eV": 1.43, "density_g_per_cm3": 3.14, "volume_Å3_per_atom": 11.39, "magnetic_order": "ferromagnetic", "kind_of_order_is_decided_in_this_method": false, "net_moment_μB_per_formula_unit": 1.0, "dimensions_of_bonding": 1, "is_polar": false, "nearest_neighbours_Å": {"B–F": 1.34, "Cu–F": 1.94}, "neighbours": {"Cu": "6 F (4 at 1.94 and 2 at 2.26 Å) [CuF₆ octahedron, uneven bonds, angles 70 to 110°]", "B": "4 F (1 at 1.34, 1 at 1.38 and 2 at 1.46 Å)", "F1": "1 B at 1.38 Å and 1 Cu at 2.26 Å (B–F–Cu 155°)", "F2": "1 B at 1.34 Å", "F3": "1 B at 1.46 Å and 1 Cu at 1.94 Å (B–F–Cu 96°)"}, "lowest_mixture_of_other_formulas": [{"formula": "Cu(BF4)F", "space_group": "C2/c", "share_of_atoms": 0.636, "formation_energy_eV_per_atom": -2.551, "structure_is_from": "Alexandria"}, {"formula": "BF3", "space_group": "P2_1/c", "share_of_atoms": 0.364, "formation_energy_eV_per_atom": -3.015, "structure_is_from": "the Materials Project"}], "energy_above_that_mixture_meV_per_atom": 42}, "notes_on_the_results": {"notes": ["DFT reaches this structure both by itself and after a learned potential has taken the relaxation's first steps. No distortion of lower symmetry was looked for, except any that an order of spins or orbitals brings, so the crystal may be unstable against one.", "The lowest orders that were compared lie within 1 meV per magnetic atom of each other, so in this method the crystal would order only below about 10 K, if at all, unless other pairs of spins couple more strongly.", "The crystal's relaxation moved far from the starting structure.", "Through its 6 F, Cu shares edges with 2 B, and corners with 2 B. Through its 4 F, B shares an edge with 1 Cu, and a corner with 1 Cu.", "The strongest bonds, judged by their lengths, form chains, and the shortest contact between those is F–F at 2.82 Å.", "The magnetic order is undecided, since the lowest states are too close to rank with confidence.", "The band gap is direct, at the zone-boundary point k = (0.5, 0.5, 0). Both edges of the gap belong to the minority spin. The valence bands are as high at Γ, to within 0.01 eV. The conduction bands are as low at a point near k = (0, 0.66, 0), to within 0.01 eV. Here k is in the reciprocal axes of the conventional cell."]}, "run_times": {"relaxation_and_ground_state": ["The learned potential PET-MAD, first guess at the structure, which DFT may not use (11 atoms): 16 s on 4 vCPUs (AMD EPYC).", "r²SCAN+rVV10 single point, 7 runs (11 atoms): from 6 s (80 k-points, light settings) to 15 s (64 k-points, spin-polarised) on 4 vCPUs (AMD EPYC), summing to 75 s.", "r²SCAN+rVV10 single point, 11 runs (spin-polarised, light settings): from 5 s (22 atoms, 45 k-points) to 13 s (22 atoms, 90 k-points) on 16 vCPUs (AMD EPYC), summing to 91 s.", "r²SCAN+rVV10 relaxation, 9 runs (spin-polarised): from 5 s (11 atoms, 50 k-points, 2 steps) to 30 s (22 atoms, 168 k-points, 2 steps) on 16 vCPUs (AMD EPYC), summing to 2.2 min.", "r²SCAN+rVV10 single point with band energies, 2 runs (11 atoms, 336 k-points, spin-polarised): 13 s (bands at 143 k-points) and 24 s (bands at 23 k-points) on 16 vCPUs.", "Together these used 75 vCPU-minutes."]}}